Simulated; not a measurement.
{"formula": "C16H10ClNO2", "space_group": "P-1", "property": "Bader charges", "method": {"name": "r²SCAN+rVV10, with Bader's analysis of the density", "program": "our DFT code", "known_error": "In our tests on over 100 crystals, our DFT code's and VASP's mean charges of an element differed by 0.01 e in the median, and by about 0.3 e at most, in perchlorates, where our DFT code's match a calculation with all the electrons."}, "notes": ["Sites are numbered by element in the order of the structure's list, and are given only where an element's atoms differ by 0.05 e or more.", "A Bader charge is not an oxidation state: in a salt it's usually smaller, and in an alloy it also counts how the atoms share the space.", "Our own script averages the atoms' charges, and gives any maximum of the density on a bond between two like atoms of a non-metal or metalloid to those atoms.", "The remaining notes are on the crystal's structure and ground state.", "In a crystal of molecules, the gap in r²SCAN+rVV10 was typically 35 to 45% narrower than by G₀W₀ in our tests."], "structure": {"cell": {"a": 5.496, "b": 10.447, "c": 11.221, "alpha": 95.68, "beta": 100.53, "gamma": 101.04}, "sites": [["C", "2i", -0.0032, 0.2259, 0.2911], ["C", "2i", 0.0161, 0.2225, 0.0439], ["C", "2i", 0.0368, 0.1805, 0.6951], ["C", "2i", 0.0374, 0.7772, 0.1873], ["C", "2i", 0.0683, 0.1957, 0.9223], ["C", "2i", 0.137, 0.7062, 0.9048], ["C", "2i", 0.1505, 0.7057, 0.7818], ["C", "2i", 0.1664, 0.1571, 0.1223], ["C", "2i", 0.162, 0.158, 0.2449], ["C", "2i", 0.2614, 0.2619, 0.6638], ["C", "2i", 0.266, 0.1139, 0.9369], ["C", "2i", 0.3283, 0.5823, 0.4024], ["C", "2i", 0.3659, 0.2123, 0.5692], ["C", "2i", 0.3643, 0.3891, 0.7254], ["C", "2i", 0.4311, 0.533, 0.3077], ["C", "2i", 0.4297, 0.7095, 0.4635], ["H", "2i", -0.0149, 0.2256, 0.3864], ["H", "2i", 0.1941, 0.7269, 0.1964], ["H", "2i", 0.1689, 0.5211, 0.4284], ["H", "2i", 0.2754, 0.6518, 0.7443], ["H", "2i", 0.2738, 0.1033, 0.3013], ["H", "2i", 0.286, 0.1126, 0.5235], ["H", "2i", 0.283, 0.4269, 0.7989], ["H", "2i", 0.351, 0.4342, 0.2599], ["H", "2i", 0.3478, 0.7485, 0.5362], ["H", "2i", 0.431, 0.0364, 0.0926], ["O", "2i", 0.0992, 0.9132, 0.3748], ["O", "2i", 0.3667, 0.0707, 0.857], ["N", "2i", 0.3092, 0.0932, 0.0562], ["Cl", "2i", 0.3135, 0.6155, 0.993]], "relaxed_in": "r²SCAN+rVV10", "starting_structure": "a measured one from the Crystallography Open Database"}, "values": {"mean_charges_e": {"C": 0.17, "H": 0.12, "O": -1.2, "N": -1.36, "Cl": -0.24}, "charges_of_unlike_sites_e": {"C1": -0.02, "C2": 0.03, "C3": 1.06, "C4": -0.05, "C5": -0.01, "C6": 0.06, "C7": 0.0, "C8": 0.37, "C9": 0.02, "C10": -0.03, "C11": 1.51, "C12": -0.04, "C13": -0.03, "C14": -0.06, "C15": -0.04, "C16": -0.02, "H1": 0.07, "H2": 0.13, "H3": 0.05, "H4": 0.07, "H5": 0.11, "H6": 0.12, "H7": 0.06, "H8": 0.06, "H9": 0.05, "H10": 0.53, "O1": -1.17, "O2": -1.23}, "mean_basin_volumes_Å3": {"C": 10.1, "H": 6.1, "O": 18.0, "N": 13.1, "Cl": 28.5}}, "ground_state": {"method": "r²SCAN+rVV10", "program": "our DFT code", "energy_above_hull_meV_per_atom": 273, "magnetic_order": "none"}, "notes_on_the_results": {"notes": ["The basins leave out 3% of the cell, where the density is under 0.001 electrons per bohr³."]}, "run_times": {"this_property": ["Our DFT code, r²SCAN+rVV10 single point with Bader charges (60 atoms, 72 k-points): 55 s on 16 vCPUs (Intel Xeon)."]}}